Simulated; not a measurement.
{"formula": "Sb2SeS2", "space_group": "C2/m", "property": "band gap", "method": {"name": "HSE06, without phonons or spin–orbit coupling, but for the values that name the coupling", "program": "dft", "known_error": "In our tests on 150 semiconductors to which it gave 1 to 4 eV, HSE06 missed the measured gap by 0.3 eV on average, and was up to about 1 eV too narrow in ionic ones."}, "notes": ["HSE06's band edges were sought on its k-mesh, at points where the ground state's bands lie at or near their edges, and where its own levels pointed to a narrower gap. So a place that symmetry doesn't fix is usually taken from those bands, and is only rough.", "The change that spin–orbit coupling makes to the gap is from HSE06 made self-consistent with it.", "In our tests on 16 gaps under 4 eV, HSE06 with the coupling was 0.2 eV narrower than measured on average, and it can be 1 eV narrower in an ionic crystal.", "Coordinates of k are in the reciprocal axes of the conventional cell."], "caution": "The crystal's structure or ground state is in some doubt; see the notes after the results.", "values": {"band_gap_eV": 1.43, "gap_type": "indirect", "valence_top_at": "near k = (0.8, 0, −0.25)", "conduction_bottom_at": "near k = (0.82, 0, −0.1)", "least_direct_gap_eV": 1.46, "least_direct_gap_at": "near k = (0.79, 0, −0.17)", "band_gap_with_spin_orbit_eV": 1.37, "least_direct_gap_with_spin_orbit_eV": 1.4}, "measured": ["Measured on Sb2S2Se (alloy, Pnma): band gap 1.42 eV (film, optical transmission)."], "structure": {"cell": {"a": 14.634, "b": 3.837, "c": 9.518, "beta": 96.96}, "sites": [["Sb", "4i", 0.0069, 0, 0.2867], ["Sb", "4i", 0.2497, 0, 0.6925], ["Se", "4i", 0.358, 0, 0.4966], ["S", "4i", 0.1495, 0, 0.1654], ["S", "4i", 0.4315, 0, 0.1451]], "relaxed_in": "r²SCAN+rVV10", "starting_structure": "a calculated one from the Alexandria database"}, "ground_state": {"method": "r²SCAN+rVV10", "program": "dft", "energy_above_hull_meV_per_atom": 57, "band_gap_eV": 1.1, "band_gap_with_spin_orbit_eV": 1.05, "magnetic_order": "none"}, "notes_on_the_results": {"notes": ["At their nearest, the two edges' k-points lie 0.10 Å⁻¹ apart.", "The remaining notes are on the crystal's structure and ground state.", "The crystal's relaxation began in space group P-1 with 10 atoms in the primitive cell, and ended within 0.03 Å of the higher symmetry of space group C2/m.", "Started from a learned potential's guess instead, DFT relaxes the crystal into another form, with space group C2/m and 25.88 Å³ per atom, which is 13 meV per atom lower, and which the energy above the hull doesn't count."]}, "run_times": {"this_property": ["HSE06 single point with band energies (10 atoms, 72 k-points, bands at 8 k-points): 39 s on 32 vCPUs (AMD EPYC).", "HSE06 single point with band energies (10 atoms, 20 k-points, bands at 3 k-points): 21 s on 16 vCPUs (AMD EPYC).", "HSE06+SOC single point with band energies (10 atoms, 20 k-points, bands at 3 k-points): 3.1 min on 16 vCPUs (AMD EPYC).", "Together these used 77 vCPU-minutes."]}}